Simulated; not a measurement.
{"formula": "Ge2P2S6", "space_group": "P2_1/c", "property": "electric field gradients and quadrupole couplings", "method": {"name": "r²SCAN", "program": "dft", "known_error": "In our tests on 74 crystals, 83 quadrupole couplings of various elements lay typically 10% from the measured ones, and within 25% four times in five, though small ones can be far off."}, "notes": ["The gradients are for atoms at rest. Vzz is the tensor's principal value of largest size. A coupling is the size of eQVzz/h, for the isotope's tabulated quadrupole moment Q (Stone, IAEA, INDC(NDS)-0833, 2021). A site's number counts its element's sites in the structure's order.", "The remaining notes are on the crystal's structure and ground state.", "The gap in r²SCAN is typically 20 to 30% too narrow, by our tests."], "caution": "Some of these results are doubtful; see the notes after them.", "structure": {"cell": {"a": 6.346, "b": 7.65, "c": 11.441, "beta": 123.63}, "sites": [["Ge", "4e", 0.2522, 0.1827, 0.2061], ["P", "4e", 0.3734, 0.6021, 0.4231], ["S", "4e", 0.1416, 0.0094, 0.732], ["S", "4e", 0.1818, 0.6905, 0.5076], ["S", "4e", 0.4017, 0.2006, 0.5665]], "relaxed_in": "r²SCAN", "starting_structure": "a guess, made by putting other elements into another crystal's structure, and relaxing or resizing it with learned potentials"}, "values": {"sites": {"Ge": {"Vzz_1e21_V_per_m2": -8.75, "asymmetry": 0.56, "isotope": "73Ge", "quadrupole_coupling_size_MHz": 41.5, "highest_NQR_line_MHz": 6.73}, "P": {"Vzz_1e21_V_per_m2": -0.48, "asymmetry": 0.92}, "S1": {"Vzz_1e21_V_per_m2": 18.1, "asymmetry": 0.74, "Vzz_axis": "towards a neighbouring P", "isotope": "33S", "quadrupole_coupling_size_MHz": 30.4, "highest_NQR_line_MHz": 16.5}, "S2": {"Vzz_1e21_V_per_m2": 16.7, "asymmetry": 0.88, "Vzz_axis": "towards a neighbouring P", "isotope": "33S", "quadrupole_coupling_size_MHz": 28.1, "highest_NQR_line_MHz": 15.7}, "S3": {"Vzz_1e21_V_per_m2": 16.6, "asymmetry": 0.75, "Vzz_axis": "towards a neighbouring P", "isotope": "33S", "quadrupole_coupling_size_MHz": 27.8, "highest_NQR_line_MHz": 15.1}}}, "ground_state": {"method": "r²SCAN", "program": "dft", "energy_above_hull_meV_per_atom": 46, "magnetic_order": "none"}, "notes_on_the_results": {"notes": ["By Löwdin's projections, S1's p orbital along the axis of Vzz holds 1.15 electrons, and the two across it 1.67 each on average; S2's p orbital along the axis of Vzz holds 1.16 electrons, and the two across it 1.65 each on average; S3's p orbital along the axis of Vzz holds 1.16 electrons, and the two across it 1.64 each on average. These counts move charge from anions to cations, so they compare only between sites with like neighbours, and to about 0.03 electron. In our tests such counts followed large changes of a gradient, but not always those of about 10%.", "Where the asymmetry is near 1, Vzz's sign and axis say little.", "The remaining notes are on the crystal's structure and ground state.", "Another structure of this formula, one built by analogy with a form of SnPS₃, in space group Pc, whose strongest bonds, judged by their lengths, form layers, lies 19 meV per atom below the crystal."]}, "run_times": {"this_property": ["r²SCAN single point with electric field gradients (20 atoms, 80 k-points): 8 s on 16 vCPUs (AMD EPYC).", "r²SCAN single point (20 atoms, 80 k-points): 13 s on 16 vCPUs (AMD EPYC).", "Together these used 5.6 vCPU-minutes."]}}